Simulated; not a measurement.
{"formula": "Cd2Sn2Sb3As", "space_group": "C2", "property": "surface energy and work function", "of": {"face": "(1 0 0)", "termination": "half a plane of Sb, with CdSn at 1.64 Å beneath it as cut"}, "method": {"name": "r²SCAN+rVV10 on a slab", "program": "dft", "known_error": "In our r²SCAN tests, work functions were 0.2 eV too low on average and up to 0.7 (37 faces of 16 crystals), and five elements' mean surface energies within 21% of measurement; compounds' are untested."}, "notes": ["The surface stress is rough: in our test on one face of a metal, it went from 0.8 to 1.9 N/m with the mesh and the thickness.", "The cut leaves half of one plane on each side, and a face that ends in a whole plane can have very different values.", "The cut breaks 4.8 Cd–Sb (2.80 Å) and 4.8 Sn–Sb (2.81 Å) bonds per nm², for the two new faces together.", "The slab is bare and stoichiometric. A learned potential (PET-OMat) chose its cut and starting positions, from which r²SCAN+rVV10 relaxed it. A reconstruction may have been missed, and no other thickness was tried.", "The values leave out spin–orbit coupling."], "caution": "Some of these results are doubtful; see the notes after them.", "values": {"surface_energy_J_per_m2": 0.59, "work_function_eV": null, "tensile_surface_stress_averaged_over_directions_N_per_m": 0.9, "outer_atoms_move_out_from_slab_middle_A": {"Sb": 0.11}}, "structure": {"cell": {"a": 14.137, "b": 6.447, "c": 6.411, "beta": 116.45}, "sites": [["Cd", "4c", 0.1186, 0, 0.8557], ["Sn", "4c", 0.1219, 0.5242, 0.3823], ["Sb", "2a", 0, 0.2658, 0], ["Sb", "4c", 0.2497, 0.2648, 0.7544], ["As", "2b", 0, 0.7587, 0.5]], "relaxed_in": "r²SCAN+rVV10", "starting_structure": "a calculated one from the Open Quantum Materials Database", "slab": {"atoms": 32, "thickness_A": 12.7, "surface_cell": {"a": 6.45, "b": 12.82, "gamma": 90.0}}}, "ground_state": {"method": "r²SCAN+rVV10", "program": "dft", "energy_above_hull_meV_per_atom": 9, "magnetic_order": "none"}, "notes_on_the_results": {"notes": ["The crystal has next to no gap, but the slab has one of 0.68 eV, and its Fermi level is taken at the middle of that. So its levels are unreliable, and aren't given as values.", "Relaxing forms new Sb–Sb bonds of 2.89 Å.", "It moves Sn atoms by up to 1.3 Å, so the values are of a face that has rearranged, and may no longer end as it was cut.", "Another cut of this face gives 0.7 J/m², as the mean of its two sides.", "The remaining notes are on the crystal's structure and ground state.", "The ground state's bands, in r²SCAN+rVV10, touch or overlap only slightly, and that functional can close a real gap."]}, "run_times": {"this_property": ["The learned potential PET-OMat, first guess at the structure, which DFT may not use (8 atoms): 10 s on 4 vCPUs (AMD EPYC).", "The learned potential PET-OMat, screening and relaxations of candidate slabs, 4 runs (at most 112 atoms): from 46 s (1 face) to 4.2 min (15 faces) on 16 vCPUs, summing to 6.9 min.", "r²SCAN+rVV10 relaxation in a fixed cell, 5 runs (cell with vacuum): from 91 s (16 atoms, 36 k-points, 6 steps) to 3.6 min (32 atoms, 18 k-points, 12 steps) on 16 vCPUs (AMD EPYC), summing to 12 min.", "r²SCAN+rVV10 single point, 9 runs: from 51 s (8 atoms, 756 k-points) to 2.0 min (16 atoms, 495 k-points) on 16 vCPUs (AMD EPYC), summing to 13 min.", "r²SCAN+rVV10 single point with band energies, 2 runs (cell with vacuum): 1.8 min (24 atoms, 42 k-points, bands at 17 k-points) and 2.2 min (32 atoms, 45 k-points, bands at 14 k-points) on 16 vCPUs (AMD EPYC).", "Together these used 9.5 vCPU-hours.", "These runs were for 5 cuts of its faces together."]}}